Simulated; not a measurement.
{"formula": "CaWO4", "space_group": "P2/c", "property": "surface energy and band edges", "of": {"face": "(0 0 1)", "termination": "O, with O at 0.66 Å beneath it as cut"}, "method": {"name": "r²SCAN on a slab, with HSE06 for the band edges that are marked so", "program": "dft", "known_error": "In our tests on ten faces, ionisation energies were on average 0.4 eV off in HSE06 and 0.8 in r²SCAN, and up to 1.1 and 1.7 too low (MgO), and seven faces' affinities 0.3 and 0.4 eV off on average, and up to 0.9 and 1.2; the surface energy is untested."}, "notes": ["The band edges are the crystal's own, and leave out the face's states in the gap.", "The cut isn't flat, but goes round some atoms.", "The cut breaks 13.6 Ca–O (2.29 to 2.32 Å) and 6.8 W–O (2.19 Å) bonds per nm², for the two new faces together.", "The slab is bare and stoichiometric. A learned potential (PET-OMat) chose its cut and starting positions, from which r²SCAN relaxed it, with its middle held. A reconstruction may have been missed.", "The values leave out spin–orbit coupling.", "The remaining notes are on the crystal's structure and ground state.", "In a wide-gap oxide of Ti, V, Nb, Ta, Mo or W, the gap in r²SCAN is typically 0 to 15% below the measured edge of absorption, by our tests."], "caution": "Some of these results are doubtful; see the notes after them.", "values": {"surface_energy_J_per_m2": 0.64, "ionisation_energy_eV": 7.75, "electron_affinity_eV": 3.88, "ionisation_energy_hse06_eV": 8.55, "electron_affinity_hse06_eV": 3.58, "gap_at_face_eV": 3.72, "filled_surface_states_above_valence_top_eV": 0.14, "tensile_surface_stress_averaged_over_directions_N_per_m": 2.6, "outer_atoms_move_out_from_slab_middle_A": {"O": -0.22}}, "structure": {"cell": {"a": 5.161, "b": 5.713, "c": 5.189, "beta": 94.28}, "sites": [["Ca", "2e", 0, 0.2209, 0.25], ["W", "2f", 0.5, 0.6844, 0.25], ["O", "4g", 0.2647, 0.1157, 0.6121], ["O", "4g", 0.2901, 0.4169, 0.0164]], "relaxed_in": "r²SCAN", "starting_structure": "a guess, made by putting other elements into another crystal's structure, and relaxing or resizing it with learned potentials", "slab": {"atoms": 48, "thickness_A": 20.7, "surface_cell": {"a": 5.16, "b": 5.71, "gamma": 90.0}}}, "ground_state": {"method": "r²SCAN", "program": "dft", "energy_above_hull_meV_per_atom": 33, "magnetic_order": "none"}, "notes_on_the_results": {"notes": ["The surface stress isn't converged with thickness: a thinner slab gives 3.2 N/m.", "The remaining notes are on the crystal's structure and ground state.", "The crystal lies 33 meV per atom above another structure of this formula, a measured one (COD 9009627) in space group I4_1/a."]}, "run_times": {"this_property": ["The learned potential PET-OMat, first guess at the structure, which DFT may not use (12 atoms): 12 s on 4 vCPUs (Intel Xeon).", "The learned potential PET-OMat, screening and relaxations of candidate slabs, 3 runs (at most 128 atoms): from 1.7 min (1 face) to 6.0 min (13 faces) on 16 vCPUs, summing to 9.7 min.", "r²SCAN relaxation in a fixed cell, 6 runs (cell with vacuum): from 12 s (36 atoms, 16 k-points, 7 steps) to 74 s (72 atoms, 9 k-points, 8 steps) on 16 vCPUs, summing to 3.6 min.", "r²SCAN single point, 7 runs: from 9 s (12 atoms, 80 k-points) to 39 s (36 atoms, 16 k-points, cell with vacuum) on 4 vCPUs (Intel Xeon), summing to 2.2 min.", "r²SCAN single point, 5 runs (cell with vacuum): from 13 s (36 atoms, 9 k-points) to 30 s (48 atoms, 16 k-points) on 16 vCPUs (Intel Xeon), summing to 1.8 min.", "r²SCAN single point with band energies, 3 runs (cell with vacuum): from 30 s (36 atoms, 16 k-points, bands at 38 k-points) to 65 s (72 atoms, 9 k-points, bands at 20 k-points) on 16 vCPUs (Intel Xeon), summing to 2.4 min.", "r²SCAN single point with band energies, 2 runs (12 atoms, bands at 1 k-point): 7 s (36 k-points) and 8 s (48 k-points) on 4 vCPUs (Intel Xeon).", "HSE06 single point with band energies (12 atoms, 36 k-points, bands at 4 k-points): 16 s on 16 vCPUs (Intel Xeon).", "HSE06 single point, 3 runs (cell with vacuum): from 22 s (24 atoms, 9 k-points) to 56 s (36 atoms, 9 k-points) on 16 vCPUs, summing to 1.8 min.", "Together these used 5.4 vCPU-hours.", "These runs were for 3 cuts of its faces together."]}}